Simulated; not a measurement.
{"formula": "WCrSi2", "space_group": "P4mm", "property": "plasma frequency and Fermi velocity", "method": {"name": "r²SCAN", "program": "The DFT code and BoltzTraP2 26.3.1", "known_error": "In our tests on 28 metals, its plasma frequencies missed the measured ones by 13% in the median and were mostly too high, most of all in the magnets Fe and FeSn, at 1.7 and 2.6 times the measured."}, "notes": ["BoltzTraP2 interpolated the bands from 2277 irreducible k-points. The sums over the Fermi surface are at 300 K, without spin–orbit coupling. The plasma frequency is Drude's, unscreened. All electrons are taken to have one mean free path λ, which isn't calculated. Correlations that make electrons heavier are left out.", "The remaining notes are on the crystal's structure and ground state.", "r²SCAN puts the magnetic metals Cr, Fe and Co too low in energy beside many of their compounds, so one that has been made can seem unstable, most of all where that element is among its competing phases."], "structure": {"cell": {"a": 3.091, "c": 5.358}, "sites": [["W", "1a", 0, 0, 0], ["Cr", "1b", 0.5, 0.5, 0.289], ["Si", "1a", 0, 0, 0.5009], ["Si", "1b", 0.5, 0.5, 0.7554]], "relaxed_in": "r²SCAN", "starting_structure": "a calculated one from the Alexandria database"}, "values": {"plasma_frequency_eV": 3.21, "rms_fermi_velocity_1e5_m_per_s": 4.32, "resistivity_times_mean_free_path_1e-16_ohm_m2": 21.1, "lowest_plasma_frequency_eV": 2.72, "highest_plasma_frequency_eV": 3.43, "resistivity_times_mean_free_path_along_best_axis_1e-16_ohm_m2": 18.8, "resistivity_times_mean_free_path_along_worst_axis_1e-16_ohm_m2": 27.8}, "ground_state": {"method": "r²SCAN", "program": "dft", "energy_above_hull_meV_per_atom": 86, "magnetic_order": "none"}, "notes_on_the_results": {"notes": ["The plasma frequency is 3.43 eV in the ab plane and 2.72 along c, with a root mean square of 3.21. On their own k-mesh, these sums have 0.27 states per eV and atom at the Fermi level.", "The resistivity times λ is 18.8 × 10⁻¹⁶ Ω m² in the ab plane and 27.8 along c, with a harmonic mean of 21.1."]}, "run_times": {"this_property": ["r²SCAN single point with band energies, 6 runs (4 atoms, 810 k-points): from 11 s (bands at 147 k-points) to 18 s (bands at 858 k-points) on 4 vCPUs (Intel Xeon), summing to 84 s.", "r²SCAN single point with band energies (4 atoms, 810 k-points, bands at 2,277 k-points): 16 s on 16 vCPUs (Intel Xeon).", "BoltzTraP2, band interpolation and Boltzmann transport, 4 runs (4 atoms, 3 bands): from 4 s (147 irreducible k-points) to 26 s (2,277 irreducible k-points) on 4 vCPUs (AMD EPYC), summing to 44 s.", "Together these used 13 vCPU-minutes."]}}